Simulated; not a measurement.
{"formula": "Sr2InTaO6", "space_group": "P2_1/c", "property": "quasiparticle band gap", "method": {"name": "G₀W₀ from r²SCAN, without phonons or spin–orbit coupling, but for the values that name the coupling", "program": "dft", "known_error": "In our tests on 47 oxides of early transition metals, G₀W₀ from r²SCAN was nearly always too wide: by 0.3 eV on average against ten band gaps, and by 1.2 against 37 edges of absorption. With Ti, V or Cr that is probably partly because our basis is incomplete."}, "notes": ["For the gap with spin–orbit coupling, each band edge is moved as the coupling moves it in r²SCAN.", "Excitons absorb light below this gap: by some tens of meV in a covalent semiconductor, by up to several tenths of an eV in an oxide, and by 1 to 4 eV where molecular ions or separate groups, such as NO₂⁻ or VO₄³⁻, hold them.", "The DFT code gives the quasiparticle levels, and our own scripts extrapolate them in plane waves and k-points and interpolate them onto a denser mesh of k-points.", "Coordinates of k are in the reciprocal axes of the conventional cell."], "structure": {"cell": {"a": 5.735, "b": 5.766, "c": 9.933, "beta": 125.19}, "sites": [["Sr", "4e", 0.2555, 0.0292, 0.7496], ["In", "2a", 0, 0, 0], ["Ta", "2d", 0.5, 0, 0.5], ["O", "4e", 0.1913, 0.0158, 0.2606], ["O", "4e", 0.2623, 0.7064, 0.0352], ["O", "4e", 0.3327, 0.2264, 0.0375]], "relaxed_in": "r²SCAN", "starting_structure": "a measured one from the Crystallography Open Database"}, "values": {"band_gap_eV": 6.46, "gap_type": "indirect", "valence_top_at": "near k = (0.29, 0.27, −0.25)", "conduction_bottom_at": "Γ", "least_direct_gap_eV": 6.58, "least_direct_gap_at": "Γ", "numerical_error_eV": 0.07, "quasiparticle_weight_at_valence_top": 0.77, "quasiparticle_weight_at_conduction_bottom": 0.82, "gap_between_the_same_states_in_r²SCAN_eV": 4.79, "gap_between_the_same_states_with_bare_exchange_eV": 14.9, "band_gap_with_spin_orbit_eV": 6.43, "least_direct_gap_with_spin_orbit_eV": 6.52}, "measured": ["Measured: band gap 3.84 eV (powder, diffuse reflectance)."], "ground_state": {"method": "r²SCAN", "program": "dft", "energy_above_hull_meV_per_atom": 0, "band_gap_eV": 4.79, "band_gap_with_spin_orbit_eV": 4.76, "magnetic_order": "none"}, "notes_on_the_results": {"notes": ["On 24 k-points, with the screening and the empty bands cut off at 100 eV, G₀W₀'s gap is an unconverged 6.17 eV. Extrapolating the mesh, from 8 and 24 points, changes that by 0.00 eV. Extrapolating the basis, by runs with harder PAW files and cutoffs of up to 260 eV on a coarser mesh, and by a remainder that is fitted to higher cutoffs in small cells, changes it by +0.30 eV. An edge lies between the mesh's points, where the correction is interpolated. The numerical error is about ±0.07 eV, mostly from the basis."]}, "run_times": {"this_property": ["G₀W₀@r²SCAN quasiparticle energies with their ground state, 4 runs (20 atoms): from 20 s (2 k-points, 692 bands, 100 eV screening cutoff) to 91 s (2 k-points, 1,396 bands, 165 eV screening cutoff) on 4 vCPUs (Intel Xeon), summing to 3.6 min.", "G₀W₀@r²SCAN quasiparticle energies with their ground state, 2 runs (20 atoms): 47 s (2 k-points, 2,660 bands, 260 eV screening cutoff) and 49 s (24 k-points, 692 bands, 100 eV screening cutoff) on 16 vCPUs (Intel Xeon).", "r²SCAN single point with band energies, 2 runs (20 atoms, 36 k-points): 15 s (bands at 8 k-points) and 18 s (bands at 1 k-point) on 4 vCPUs (Intel Xeon).", "r²SCAN+SOC single point with band energies (20 atoms, 36 k-points, with a search for the band edges over many further k-points): 24 s on 16 vCPUs (Intel Xeon).", "Together these used 49 vCPU-minutes."]}}